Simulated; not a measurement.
{"material": "amorphous Sb₄₉In₁₉Te₃₂", "nominal_atomic_percent": {"In": 19.0, "Sb": 49.0, "Te": 32.0}, "how_its_cells_were_made": "A learned potential (a NEP) cooled 6 melts of about 100 atoms (starting temperature 1200 K) at 2.1 to 6.3 K/ps, under 0.3 GPa, and another, PET-MAD, annealed them. VASP, in r²SCAN+rVV10 without spin, then relaxed each glass's atoms and volume at 0 K. The melts were cooled under a load, which was chosen to bring six trial glasses near their measured densities. So fast a quench leaves more disorder than a real glass has, and the composition may really crystallise or unmix.", "remarks": ["Some of these results are doubtful; see the notes after them."], "cell": "Number 5 of 5. One cell's values scatter about the glass's.", "atoms_in_the_cell": {"In": 19, "Sb": 49, "Te": 32}, "structure": {"method": "A learned potential's quench, last relaxed in r²SCAN+rVV10 by our DFT code.", "cubic_cell_side_angstrom": 14.855, "positions_angstrom": {"In": [[3.55, 7.95, 0.73], [8.83, 2.76, 14.09], [8.13, 7.01, 8.06], [11.43, 0.65, 1.18], [2.23, 6.36, 9.4], [7.96, 10.26, 4.03], [13.26, 12.99, 13.58], [12.82, 11.24, 10.36], [13.16, 4.06, 5.86], [6.6, 12.38, 8.03], [5.55, 0.73, 8.39], [11.97, 11.19, 5.95], [1.35, 9.71, 12.72], [5.91, 12.16, 14.09], [4.11, 10.27, 8.61], [7.92, 4.75, 4.44], [4.24, 0.98, 11.71], [14.33, 10.01, 4.63], [1.81, 1.27, 7.29]], "Sb": [[8.35, 3.52, 11.34], [14.19, 0.13, 0.53], [10.68, 1.94, 7.77], [7.57, 9.22, 11.34], [4.13, 11.89, 10.97], [4.94, 12.06, 2.12], [5.6, 9.3, 2.62], [10.04, 14.25, 8.97], [14.43, 2.78, 12.93], [8.22, 3.15, 6.93], [6.61, 1.09, 5.76], [1.25, 4.09, 0.1], [13.9, 0.04, 10.25], [8.54, 6.56, 12.34], [0.17, 12.96, 2.39], [13.6, 8.22, 8.87], [3.5, 10.42, 5.76], [7.21, 8.89, 0.28], [1.62, 6.38, 13.25], [11.23, 0.53, 11.38], [2.24, 11.62, 1.0], [6.96, 12.4, 11.2], [14.61, 8.72, 0.16], [9.15, 7.17, 1.7], [13.94, 5.5, 12.03], [14.13, 5.46, 1.67], [1.42, 9.24, 2.45], [10.89, 7.65, 5.41], [11.01, 3.25, 10.32], [13.24, 0.48, 5.8], [14.4, 5.43, 9.2], [6.8, 4.61, 8.99], [7.9, 13.19, 2.87], [2.84, 1.18, 0.4], [6.87, 1.08, 2.42], [10.76, 7.18, 14.18], [9.47, 14.4, 5.02], [5.28, 3.31, 4.18], [7.05, 0.64, 10.9], [1.19, 2.15, 3.28], [5.05, 4.97, 6.59], [11.24, 7.01, 10.07], [3.59, 5.16, 11.59], [6.26, 6.33, 14.13], [1.41, 6.2, 3.58], [10.36, 10.11, 14.59], [12.63, 13.19, 8.13], [1.04, 14.6, 4.92], [7.03, 0.58, 14.39]], "Te": [[3.3, 13.82, 13.49], [13.15, 8.75, 11.77], [10.78, 12.13, 12.31], [11.52, 3.15, 14.51], [2.01, 2.82, 11.25], [1.52, 3.9, 5.44], [9.47, 13.38, 0.53], [9.78, 1.83, 3.24], [10.69, 5.31, 3.82], [10.55, 9.5, 2.93], [14.1, 2.16, 8.46], [10.67, 5.57, 7.6], [5.04, 2.7, 14.15], [13.76, 7.25, 5.6], [4.04, 0.22, 2.72], [12.98, 10.95, 0.77], [13.39, 3.03, 2.99], [7.64, 4.63, 1.09], [5.24, 12.57, 5.31], [5.73, 8.04, 9.57], [9.02, 11.46, 6.4], [7.37, 7.49, 5.39], [0.41, 12.24, 11.7], [4.26, 9.66, 13.07], [9.66, 9.29, 9.33], [12.01, 13.4, 4.02], [3.75, 5.39, 2.17], [3.12, 14.26, 9.21], [3.18, 6.99, 6.8], [3.79, 3.09, 8.33], [1.03, 11.5, 6.58], [1.69, 9.17, 9.75]]}}, "density": {"method": "The volume that VASP's r²SCAN+rVV10 gave after the learned potential's quench.", "known_error": "It was about 4% under the measured density in 32 chalcogenide glasses and films.", "g_per_cm3": 6.2}, "thermal_conductivity": {"method": "Calculated by the harmonic theory of Allen and Feldman, in r²SCAN+rVV10 without spin, by our plane-wave PAW DFT code. That relaxed the cell's atoms again at its volume, to 0.003 eV/Å, and found its force constants by perturbation theory, at 300 eV and Γ. They were interpolated to 4×4×4 wavevectors. The long-ranged forces of the Born charges are left out in this cell, where the filled and empty levels at that k-point, which may be a defect's, lie within 0.5 eV, and the levels there are smeared by 0.05 eV. A mode's diffusivity sums its couplings to the others by the heat flux, and we gave that sum's delta function a Gaussian's standard deviation of 0.29 meV, which is four spacings of the lower half of the modes. The modes have Bose–Einstein statistics, and the structure is frozen at every temperature. Anharmonicity, the long free paths of sound waves, any electrons' heat and a film's interfaces are left out.", "known_error": "It usually reads low, and it failed its check on changes. For about 35 chalcogenide glasses and films at room temperature, it gave a median of about 0.75 of the measured value, and 0.6 to 1.15 for eight in ten. Most bulk selenides read about 0.7, as did Ge₂Sb₂Te₅, the best-measured film, while one laboratory's films and two Te-rich glasses mostly read high. It followed the changes among bulk Ge–Ga–Se glasses, but among like tellurides it did worse than assuming none. Other temperatures are unchecked, and many such glasses soften or crystallise below 600 K.", "at_300_k_w_per_m_k": 0.174, "along_x_y_and_z_at_300_k_w_per_m_k": [0.169, 0.177, 0.176], "by_temperature_w_per_m_k": {"100 K": 0.163, "150 K": 0.17, "200 K": 0.172, "250 K": 0.174, "300 K": 0.174, "400 K": 0.175, "500 K": 0.175, "600 K": 0.176}}, "notes_on_the_results": {"remarks": ["5 of the 6 melts showed Bragg peaks at first, and ended amorphous only when cooled again, faster.", "1 of the 6 melts ended with crystallites or stacked layers, and is left out."]}, "run_times": ["r²SCAN+rVV10 relaxation, perturbation theory and Allen–Feldman sums in our DFT code (100 atoms): 2,836 s on 16 vCPUs (AMD EPYC)."]}